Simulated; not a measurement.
{"series": "CHCH(O)CHC*, on the clean faces of conductors", "what_changes": "the face", "about": "These values are gathered from the members' own records, and the series may have further members that aren't given here. A pair of members is compared in the methods that have both. The methods disagree on it if two put it in opposite orders, each by more than any stated margin, and it's otherwise too close to tell if one is within that margin. Signs are counted likewise. A percentage is null where the mean size is within the margin. Agreement between methods doesn't show that they're right.", "quantities": [{"quantity": "the energy of 4 CH4(g) + H2O(g) → CHCH(O)CHC* + 7.5 H2(g), in eV", "methods_and_checks": ["Plane-wave PAW DFT. rev-vdW-DF2 made the structures and vibrations, from starts that learned potentials proposed, and r²SCAN+rVV10, optB88-vdW and RPBE are single points on those structures. optB88-vdW is close kin to rev-vdW-DF2, so their agreement shows little, and RPBE has no dispersion, so it binds large fragments too weakly. A star marks what is adsorbed. Each fragment is alone in its cell on a clean face, where a film that grows is crowded and rough. Energies are electronic, with no zero-point energy unless they say so. Against 9 binding energies of H, O and small molecules on Ru, Rh and Ir, derived from measurements, the mean absolute error was 0.33 eV (29% of the mean size) in rev-vdW-DF2, 0.49 (43%) in r²SCAN+rVV10, 0.33 (29%) in optB88-vdW and 0.29 (25%) in RPBE. In rev-vdW-DF2, all of them were too strong. RPBE's error is mostly that of NH₃ and two alkanes, which it binds too weakly or not at all. In rev-vdW-DF2, 7 differences between them of over 0.2 eV (0.61 on average) were 25% off, and 100% had the right sign. So rev-vdW-DF2 missed our pass mark (0.2 eV and 25%, with differences under 50% off and 85% right in sign). Trends between faces are barely tested. No measured case had a halogen, a precursor or a large ligand, or was on Mo or a compound."], "members": [{"member": "Ir(111)", "rev-vdW-DF2": 4.76, "r²SCAN+rVV10": 5.11, "optB88-vdW": 4.87, "RPBE": 6.6}, {"member": "Ru(0001)", "rev-vdW-DF2": 4.15, "r²SCAN+rVV10": 4.54, "optB88-vdW": 4.28, "RPBE": 6.09}], "agreement": {"margin": 0.05, "all methods but RPBE": {"on_each_member's_sign": {"agree": 2, "disagree": 0}, "on_each_pair's_order": {"agree": 1, "disagree": 0}}, "all methods": {"on_each_member's_sign": {"agree": 2, "disagree": 0}, "on_each_pair's_order": {"agree": 1, "disagree": 0}}, "r²SCAN+rVV10 against rev-vdW-DF2": {"on_each_member's_sign": {"agree": 2, "disagree": 0}, "on_each_pair's_order": {"agree": 1, "disagree": 0}, "mean_difference": 0.37, "mean_absolute_difference_as_percent_of_the_mean_size": 8.3, "mean_absolute_difference_in_changes_between_members_as_percent_of_their_mean_size": 6.6}, "optB88-vdW against rev-vdW-DF2": {"on_each_member's_sign": {"agree": 2, "disagree": 0}, "on_each_pair's_order": {"agree": 1, "disagree": 0}, "mean_difference": 0.12, "mean_absolute_difference_as_percent_of_the_mean_size": 2.7, "mean_absolute_difference_in_changes_between_members_as_percent_of_their_mean_size": 3.3}, "RPBE against rev-vdW-DF2": {"on_each_member's_sign": {"agree": 2, "disagree": 0}, "on_each_pair's_order": {"agree": 1, "disagree": 0}, "mean_difference": 1.89, "mean_absolute_difference_as_percent_of_the_mean_size": 42.4, "mean_absolute_difference_in_changes_between_members_as_percent_of_their_mean_size": 16.4}}}]}